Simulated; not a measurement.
{"formula": "Nd2Te3", "space_group": "Pnma", "property": "relaxed structure and ground state", "method": {"name": "r²SCAN+rVV10", "program": "our DFT code", "spin_orbit_shift_from": {"formation energy": "r²SCAN+SOC in VASP"}, "in_general": "The crystal is relaxed with density functional theory in our DFT code, a plane-wave PAW code, using r²SCAN+rVV10, with spin. That is r²SCAN, a meta-GGA functional, with the nonlocal rVV10 term for dispersion forces. DFT starts from a learned potential's guess (PET-MAD or PET-OMat) where that lies near the starting structure, and from the starting structure too where the guess goes far. A few collinear magnetic orders are tried wherever a moment survives, and the relaxation keeps the starting symmetry unless such an order lowers it. All this is at 0 K, for perfectly ordered crystals, without zero-point energy, spin–orbit coupling or a Hubbard U.", "caveats": ["Holding 4f in the core leaves false steps in formation energy. Beyond La's own error against measurement, our sesquioxides in plain r²SCAN are bound too weakly by 0.4 eV for each Pr, 0.25 for Nd and 0.1 for Sm, and too strongly by up to 0.1 for Tb to Er and 0.2 for Tm.", "The steps are smaller in alloys. The energy above competing phases mostly cancels these steps. A frozen 4f shell overstates the lanthanides' contraction. In our r²SCAN tests against measured cells, insulators' volumes were typically 2% too large with Pr or Nd and 1 to 2% too small with Dy to Tm, against 0.5% too large with Y, La or Lu.", "Spin–orbit coupling, which is left out, may narrow or close this gap. In our tests on 257 tellurides, pooled over methods from PBE and r²SCAN to hybrids and G₀W₀, it took 0.2 eV off the gap in the median, and up to 0.6.", "Our PAW files hold the 4f electrons of Nd in the core, as those of a trivalent ion, so its 4f moments and levels are left out unless a method treats that shell by name."]}, "notes": ["Nd is calculated as trivalent, with its 4f electrons held in the core, so their moment and levels are left out. Its PAW file is pslibrary's, regenerated by Quantum ESPRESSO 7.5's atomic code with an added f projector that was set by agreement with VASP.", "Holding 4f in the core leaves false steps in formation energy. Beyond La's own error against measurement, our sesquioxides in plain r²SCAN are bound too weakly by 0.4 eV for each Pr, 0.25 for Nd and 0.1 for Sm, and too strongly by up to 0.1 for Tb to Er and 0.2 for Tm. Gd's and Lu's, with 4f in the valence, are 0.15 and 0.2 too weak on that scale. The steps are smaller in alloys. The energy above competing phases mostly cancels these steps. A frozen 4f shell overstates the lanthanides' contraction. In our r²SCAN tests against measured cells, insulators' volumes were typically 2% too large with Pr or Nd and 1 to 2% too small with Dy to Tm, against 0.5% too large with Y, La or Lu."], "structure": {"cell": {"a": 12.294, "b": 4.411, "c": 11.982}, "sites": [["Nd", "4c", 0.0166, 0.25, 0.1874], ["Nd", "4c", 0.1961, 0.25, 0.4985], ["Te", "4c", 0.1193, 0.25, 0.9428], ["Te", "4c", 0.2748, 0.25, 0.1982], ["Te", "4c", 0.4569, 0.25, 0.8764]], "relaxed_in": "r²SCAN+rVV10", "starting_structure": "a measured one from the Crystallography Open Database", "before_relaxation": {"space_group": "Pnma", "cell": {"a": 12.186, "b": 4.387, "c": 11.869}, "sites": [["Nd", "4c", 0.0153, 0.25, 0.1876], ["Nd", "4c", 0.196, 0.25, 0.4993], ["Te", "4c", 0.1196, 0.25, 0.9431], ["Te", "4c", 0.274, 0.25, 0.2], ["Te", "4c", 0.4562, 0.25, 0.8764]]}}, "values": {"volume_Å3_per_atom": 32.49, "density_g_per_cm3": 6.86, "formation_energy_eV_per_atom": -1.743, "band_gap_eV": 0.14, "least_direct_gap_eV": 0.14, "formation_energy_with_spin_orbit_eV_per_atom": -1.727, "magnetic_order_without_4f_moments": "none"}, "measured": ["Measured at 153 K: a = 12.186 Å, b = 4.387 Å and c = 11.869 Å (Ijjaali and Ibers, Acta Crystallographica C, 2002; COD 2012921). The relaxed volume is 2.4% larger. In the measured cell, the relaxed fractional coordinates put every atom within 0.03 Å of its measured place."], "notes_on_the_results": {"notes": ["Relaxed Nd₂Te₃: space group Pnma, 20 atoms in the primitive cell, 32.49 Å³ per atom, 6.86 g/cm³", "Neighbours: Nd1 has 7 Te (5 at 3.18, 1 at 3.19 and 1 at 3.27 Å). Nd2 has 8 Te (7 at 3.23 to 3.30 and 1 at 3.73 Å). Te1 has 5 Nd (2 at 3.18, 1 at 3.19 and 2 at 3.23 Å). Te2 has 5 Nd (1 at 3.18, 3 at 3.27 and 1 at 3.73 Å). Te3 has 5 Nd (2 at 3.18, 2 at 3.25 and 1 at 3.30 Å).", "Formation energy: −1.743 eV per atom, from double hcp Nd (space group P6_3/mmc) and trigonal Te (space group P3_121).", "Magnetism: no moments survive from a start with parallel spins. Nd's 4f moment is left out, since its 4f electrons are held in the core.", "Band gap (r²SCAN+rVV10): 0.14 eV, direct, at Γ. Spin–orbit coupling, which is left out, may narrow or close this gap. In our tests on 257 tellurides, pooled over methods from PBE and r²SCAN to hybrids and G₀W₀, it took 0.2 eV off the gap in the median, and up to 0.6.", "Band gap in VASP's r²SCAN, with spin–orbit coupling: none, or at most 0.04 eV. Without it the gap is 0.15 eV. That doesn't show what the gap in our DFT code's r²SCAN+rVV10 would be with the coupling.", "In VASP's r²SCAN the coupling raises the formation energy by 0.016 eV per atom, which would take the value in our DFT code's r²SCAN+rVV10 to −1.727."]}, "run_times": {"this_calculation": ["The learned potential PET-OMat, first guess at the structure, which DFT may not use (20 atoms): 19 s on 4 vCPUs (Intel Xeon).", "Our DFT code, r²SCAN+rVV10 single point, 4 runs (20 atoms): from 9 s (20 k-points, spin-polarised, light settings) to 20 s (20 k-points, spin-polarised) on 16 vCPUs, summing to 59 s.", "Our DFT code, r²SCAN+rVV10 single point (20 atoms, 20 k-points, light settings): 9 s on 4 vCPUs (AMD EPYC).", "Our DFT code, r²SCAN+rVV10 relaxation (20 atoms, 32 k-points, 4 steps): 11 s on 16 vCPUs (AMD EPYC).", "Our DFT code, r²SCAN+rVV10 single point with band energies, 2 runs (20 atoms, 40 k-points): 8 s (bands at 4 k-points) and 13 s (bands at 48 k-points) on 16 vCPUs (AMD EPYC)."]}}